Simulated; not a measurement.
{"material": "W3Ni2N", "space_group": "P4_132 (213)", "method": "Plane-wave PAW DFT in our DFT code, on a perfect, fully ordered crystal, which may really be disordered, or stable only at another pressure or temperature. The main method, r²SCAN, relaxed it at 0 K within its space group, and searched its primitive cell for a lower electronic or magnetic state. Its Fermi surface is in r²SCAN, PBEsol, LAK (the meta-GGA of Lebeda, Aschebrock and Kümmel), HSE06 and r²SCAN with spin–orbit coupling, all from that structure and any moments, with no further search. Spin–orbit coupling is left out unless it's named. The interpolated bands were cut into sheets at a row of energies, for a thermal mean at 295 K, and Chambers's formula was summed over the electrons' semiclassical orbits on them, without magnetic breakdown. Except in any section on phonons, the scattering isn't calculated. Every state is assumed to have either the same mean free path λ or the same relaxation time, whose size then cancels from the weak-field Hall coefficient. In r²SCAN with spin–orbit coupling the sheets are the program's coarser ones, since the run with the usual ones failed. The Hall tensors for assumed scattering in r²SCAN, PBEsol, LAK, HSE06 and r²SCAN with spin–orbit coupling, at 295 K, and any bands' parts of them, come instead from further runs, in which our own code summed the weak-field limit of Chambers's formula over the sheets' triangles, with no orbits. Those sheets were cut at the usual accuracy. In PBEsol that sum took a denser row of energies, since its terms change sharply with energy.", "definitions": "The Hall tensor R is that of E = (R B) × J, and is negative for electrons. Its mean is a third of its trace. The Hall density is 1/|eR|, from that mean, and counts the carriers only for a single round pocket. ρλ is the resistivity times an equal path, and its mean is that of the mean conductivity. The Hall mobility is the size of the mean R over the mean resistivity, so in an anisotropic metal it mixes directions. It's left out where the anisotropy is extreme, or puts it above the mobility for every choice of axes. The ballistic conductance is per area of the named plane. x lies along a, y in the plane of a and b, and z at right angles to both.", "tests": "Our tests, as shares of a Hall tensor's largest component (or of 0.5e-10 m³/C, if that is more), for assumed scattering: in the main method, finer meshes and sheets moved about 4,000 metals' tensors at 0 K by a median 0.3%, about one in 100 by over 10%, and the worst by 56%. Our own sum over the triangles stands in for the orbits where the usual sheets failed, where ρλ differs over tenfold between directions, or where the tensors at 0 and 295 K lie very far apart. In PBEsol, VASP with BoltzTraP2 repeated 131 cells of up to 8 atoms within a median 2.5% for equal paths and 5% for equal times, though a tenth were over about 20% off, and the worst 73%. The finer settings moved the mean transverse magnetoresistance at 100 T nm by a median 0.3% of itself and up to 20%, where it's over 0.001%. HSE06's k-mesh is twice as coarse as the others', and neither it nor the phonons' meshes were tested.", "lab_check": "Our Hall coefficients missed their lab check, which was fixed beforehand for equal paths. In 15 nonmagnetic compounds at room temperature, two of them silicides and none an aluminide, the main method's differed from the measured ones by a median 59%, with one sign wrong, and 5 of 14 elements' signs were wrong too. For equal times the compounds' differed by 57%, with no sign wrong. With the phonons' own scattering they differed by 39%, with no sign wrong, in the 14 that gave a value. Most of the measurements are of films or were read off figures, and three doubtful ones were left out. Other studies of three of our worst misses, which we looked for only afterwards, differ from those used by up to tenfold and lie nearer to ours, so these figures may overstate our errors up to twofold.", "doubts": ["Some of these results are doubtful; see the notes after them."], "with_the_phonons'_scattering": "Its phonons weren't calculated, so its stability is unchecked too.", "Hall_coefficient_at_295_K_for_assumed_scattering_1e-10_m3_C": {"r²SCAN": {"equal_mean_free_paths": 2.58, "equal_relaxation_times": 4.43}, "PBEsol": {"equal_mean_free_paths": 1.77, "equal_relaxation_times": 3.88}, "LAK": {"equal_mean_free_paths": 3.23, "equal_relaxation_times": 5.3}, "HSE06": {"equal_mean_free_paths": 5.65, "equal_relaxation_times": 5.21}, "r²SCAN with spin–orbit coupling": {"equal_mean_free_paths": 2.27, "equal_relaxation_times": 2.57}}, "its_mean_for_equal_paths": {"sign": "All 5 methods with a value have it positive, though they share that assumption.", "range_across_methods_1e-10_m3_C": 3.88, "as_percent_of_their_mean_size": 130.0}, "from_that_mean": {"r²SCAN": {"sign": "as of holes", "Hall_density_1e22_per_cm3": 2.42, "Hall_density_per_atom": 0.293, "Hall_mobility_for_each_nm_of_path_cm2_V_s": 0.681}, "PBEsol": {"sign": "as of holes", "Hall_density_1e22_per_cm3": 3.53, "Hall_density_per_atom": 0.427, "Hall_mobility_for_each_nm_of_path_cm2_V_s": 0.493}, "LAK": {"sign": "as of holes", "Hall_density_1e22_per_cm3": 1.93, "Hall_density_per_atom": 0.234, "Hall_mobility_for_each_nm_of_path_cm2_V_s": 0.808}, "HSE06": {"sign": "as of holes", "Hall_density_1e22_per_cm3": 1.1, "Hall_density_per_atom": 0.134, "Hall_mobility_for_each_nm_of_path_cm2_V_s": 1.41}, "r²SCAN with spin–orbit coupling": {"sign": "as of holes", "Hall_density_1e22_per_cm3": 2.76, "Hall_density_per_atom": 0.334, "Hall_mobility_for_each_nm_of_path_cm2_V_s": 0.527}}, "by_band_in_r²SCAN_for_equal_paths": {"about": "The bands near the Fermi level, upwards in energy, but for those with next to no part. Two that a screw axis sticks together on a face of the zone count as one.", "bands": [{"percent_of_the_conductivity": 0.0, "part_of_the_mean_Hall_coefficient_1e-10_m3_C": 0.012}, {"percent_of_the_conductivity": 54.4, "part_of_the_mean_Hall_coefficient_1e-10_m3_C": 12.9}, {"percent_of_the_conductivity": 45.6, "part_of_the_mean_Hall_coefficient_1e-10_m3_C": -10.3}]}, "magnetoresistance": {"about": "The rise of the resistivity in a field, in % and to no finer than 0.001, for equal paths. It depends only on the field times the path. A mean is over fields and currents along x, y and z. These values have no lab check.", "transverse_mean": {"r²SCAN": {"100 T nm": 2.3, "1000 T nm": 66.0}, "PBEsol": {"100 T nm": 2.4, "1000 T nm": 64.0}, "LAK": {"100 T nm": 2.3, "1000 T nm": 68.0}, "HSE06": {"100 T nm": 2.3, "1000 T nm": 76.0}, "r²SCAN with spin–orbit coupling": {"100 T nm": 2.7, "1000 T nm": 62.0}}, "longitudinal_mean": {"r²SCAN": {"100 T nm": 1.7, "1000 T nm": 25.0}, "PBEsol": {"100 T nm": 1.7, "1000 T nm": 26.0}, "LAK": {"100 T nm": 1.4, "1000 T nm": 23.0}, "HSE06": {"100 T nm": 1.8, "1000 T nm": 30.0}, "r²SCAN with spin–orbit coupling": {"100 T nm": 1.4, "1000 T nm": 16.0}}}, "Fermi_surface": {"r²SCAN": {"rho_lambda_1e-16_ohm_m2": 37.9, "mean_speed_1e5_m_s": 1.9, "ballistic_conductance_1e15_S_m2": {"(001)": 0.204, "(110)": 0.193, "(111)": 0.196}}, "PBEsol": {"rho_lambda_1e-16_ohm_m2": 35.9, "mean_speed_1e5_m_s": 1.83, "ballistic_conductance_1e15_S_m2": {"(001)": 0.216, "(110)": 0.203, "(111)": 0.207}}, "LAK": {"rho_lambda_1e-16_ohm_m2": 40.0, "mean_speed_1e5_m_s": 1.86, "ballistic_conductance_1e15_S_m2": {"(001)": 0.192, "(110)": 0.184, "(111)": 0.186}}, "HSE06": {"rho_lambda_1e-16_ohm_m2": 40.2, "mean_speed_1e5_m_s": 2.53, "ballistic_conductance_1e15_S_m2": {"(001)": 0.193, "(110)": 0.181, "(111)": 0.183}}, "r²SCAN with spin–orbit coupling": {"rho_lambda_1e-16_ohm_m2": 43.0, "mean_speed_1e5_m_s": 1.86, "ballistic_conductance_1e15_S_m2": {"(001)": 0.18, "(110)": 0.17, "(111)": 0.172}}}, "at_0_K": {"Hall_coefficient_1e-10_m3_C": {"r²SCAN": {"equal_mean_free_paths": 4.84, "equal_relaxation_times": 7.13}, "LAK": {"equal_mean_free_paths": 14.3, "equal_relaxation_times": 9.21}, "HSE06": {"equal_mean_free_paths": 6.56, "equal_relaxation_times": 6.56}, "r²SCAN with spin–orbit coupling": {"equal_mean_free_paths": 4.54, "equal_relaxation_times": 1.72}}, "largest_change_of_a_component_with_finer_meshes_and_sheets_in_r²SCAN": {"equal_mean_free_paths": {"1e-10_m3_C": 0.017, "percent_of_the_largest_component": 0.3}, "equal_relaxation_times": {"1e-10_m3_C": 0.013, "percent_of_the_largest_component": 0.2}}}, "copper_calculated_likewise": {"Hall_coefficient_at_295_K_1e-10_m3_C": {"with_the_phonons'_scattering": {"r²SCAN": -0.399, "PBEsol": -0.389, "RPBE": -0.477}, "equal_mean_free_paths": {"r²SCAN": -0.357, "PBEsol": -0.358, "LAK": -0.35, "HSE06": -0.375}, "equal_relaxation_times": {"r²SCAN": -0.452, "PBEsol": -0.453, "LAK": -0.444, "HSE06": -0.472}}, "transverse_magnetoresistance_at_100_T_nm_percent": {"r²SCAN": 0.027, "PBEsol": 0.027, "LAK": 0.027, "HSE06": 0.028}}, "structure_in_r²SCAN": {"conventional_cell": {"lengths_A": [6.6253, 6.6253, 6.6253], "angles_deg": [90.0, 90.0, 90.0]}, "primitive_vectors_A": [[6.6253, 0.0, 0.0], [0.0, 6.6253, 0.0], [0.0, 0.0, 6.6253]], "fractional_sites": [["W", 0.125, 0.1999, 0.4499], ["W", 0.375, 0.8001, 0.9499], ["W", 0.875, 0.6999, 0.0501], ["W", 0.625, 0.3001, 0.5501], ["W", 0.4499, 0.125, 0.1999], ["W", 0.9499, 0.375, 0.8001], ["W", 0.0501, 0.875, 0.6999], ["W", 0.5501, 0.625, 0.3001], ["W", 0.1999, 0.4499, 0.125], ["W", 0.8001, 0.9499, 0.375], ["W", 0.6999, 0.0501, 0.875], ["W", 0.3001, 0.5501, 0.625], ["Ni", 0.066, 0.066, 0.066], ["Ni", 0.434, 0.934, 0.566], ["Ni", 0.934, 0.566, 0.434], ["Ni", 0.566, 0.434, 0.934], ["Ni", 0.816, 0.316, 0.184], ["Ni", 0.684, 0.684, 0.684], ["Ni", 0.316, 0.184, 0.816], ["Ni", 0.184, 0.816, 0.316], ["N", 0.375, 0.375, 0.375], ["N", 0.125, 0.625, 0.875], ["N", 0.625, 0.875, 0.125], ["N", 0.875, 0.125, 0.625]]}, "notes_on_the_results": {"doubts": ["In HSE06 the program warned of a possible lower state, with a gap or unpaired spins, though true metals can get that warning too. None was searched for.", "In r²SCAN its bands' parts of the mean Hall coefficient for equal paths nearly cancel, so unequal scattering could change even its sign.", "In r²SCAN and r²SCAN with spin–orbit coupling the Hall tensor's terms change sharply with energy, which our row of energies may not resolve, so at 295 K it may be 10% off or more."]}, "run_times": ["r²SCAN relaxation of the crystal, with a search for lower electronic states, in our DFT code (24 atoms): 514 s on 32 vCPUs (Intel Xeon).", "r²SCAN Fermi sheets at 295 K, with their orbits in a magnetic field, in our DFT code (24 atoms): 113 s on 16 vCPUs (AMD EPYC).", "r²SCAN Fermi sheets at 0 K, with their orbits in a magnetic field, in our DFT code, 2 runs (24 atoms): 81 to 226 s each on 16 vCPUs (AMD EPYC 9755, Intel Xeon).", "PBEsol Fermi sheets at 295 K, with their orbits in a magnetic field, in our DFT code (24 atoms): 225 s on 16 vCPUs (Intel Xeon).", "LAK Fermi sheets at 295 K, with their orbits in a magnetic field, in our DFT code (24 atoms): 141 s on 16 vCPUs (Intel Xeon).", "LAK Fermi sheets at 0 K, with their orbits in a magnetic field, in our DFT code (24 atoms): 43 s on 16 vCPUs (Intel Xeon).", "HSE06 Fermi sheets at 295 K, with their orbits in a magnetic field, in our DFT code (24 atoms): 295 s on 16 vCPUs (AMD EPYC).", "HSE06 Fermi sheets at 0 K, with their orbits in a magnetic field, in our DFT code (24 atoms): 267 s on 16 vCPUs (AMD EPYC).", "r²SCAN with spin–orbit coupling Fermi sheets at 295 K, with their orbits in a magnetic field, in our DFT code, in which at least one calculation stopped for want of memory: 1,721 s on 16 vCPUs (Intel Xeon).", "r²SCAN with spin–orbit coupling Fermi sheets at 295 K, with their orbits in a magnetic field, in our DFT code (24 atoms): 200 s on 16 vCPUs (AMD EPYC 9R45).", "r²SCAN with spin–orbit coupling Fermi sheets at 0 K, with their orbits in a magnetic field, in our DFT code (24 atoms): 298 s on 16 vCPUs (Intel Xeon).", "r²SCAN Fermi sheets at 295 K, for the sum over their triangles, in our DFT code (24 atoms): 257 s on 16 vCPUs (Intel Xeon).", "PBEsol Fermi sheets at 295 K, for the sum over their triangles, in our DFT code, 2 runs (24 atoms): 374 to 424 s each on 16 vCPUs (Intel Xeon).", "LAK Fermi sheets at 295 K, for the sum over their triangles, in our DFT code (24 atoms): 195 s on 16 vCPUs (AMD EPYC).", "HSE06 Fermi sheets at 295 K, for the sum over their triangles, in our DFT code (24 atoms): 1,106 s on 16 vCPUs (Intel Xeon).", "r²SCAN with spin–orbit coupling Fermi sheets at 295 K, for the sum over their triangles, in our DFT code (24 atoms): 4,143 s on 16 vCPUs (Intel Xeon)."]}